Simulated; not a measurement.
{"formula": "CaBi2", "space_group": "Cmcm", "property": "shifts of the vibrations at Γ with pressure", "method": {"name": "harmonic modes at Γ, from force constants by displacements in r²SCAN+rVV10, in cells with 2% less and more volume, with the shape and atoms relaxed", "program": "The DFT code, with our own scripts for the modes and their slopes", "known_error": "In our only test on a metal, Sb, the slope was nearly twice the measured one, while in 14 insulators without moments, half of 62 measured slopes, all under 10 cm⁻¹ per GPa, were met within 0.4."}, "notes": ["A Grüneisen parameter is −d ln ν/d ln V, and a slope is that times the frequency over the bulk modulus, both at zero pressure and 0 K.", "Under 50 cm⁻¹ neither a Grüneisen parameter nor a slope counts as a value, since a small error in the forces can change them much.", "In our tests, two codes' Grüneisen parameters differed by up to 0.15 for lines above 170 cm⁻¹, and mostly by up to 0.4 for those from 90 to 150, and none under 90 was compared. For a line near 90 cm⁻¹ that pressure softens fast, they were −5.9 and −4.4.", "In our tests on 20 non-magnetic metals in r²SCAN, 1.5 times the k-points along each axis changed the highest line's Grüneisen parameter by 3% or less in 18, and by 10 and 14% in the other two.", "The k-points can move a metal's low modes far: in our tests a denser mesh raised one by half in one metal, and made a large imaginary one real in another.", "The vibrations are calculated without spin–orbit coupling, which can shift them with such heavy atoms."], "caution": "Some of these results are doubtful; see the notes after them.", "structure": {"cell": {"a": 4.734, "b": 17.195, "c": 4.503}, "sites": [["Ca", "4c", 0, 0.1003, 0.25], ["Bi", "4c", 0, 0.4359, 0.25], ["Bi", "4c", 0, 0.7418, 0.25]], "relaxed_in": "r²SCAN+rVV10", "starting_structure": "a measured one from the Crystallography Open Database"}, "values": {"highest_mode_slope_cm-1_per_GPa": 7.4, "highest_mode_gruneisen_parameter": 1.82, "least_gruneisen_parameter_of_modes_from_50_cm-1": 1.0, "modes": [{"frequency_cm-1": 29, "symmetry": "B1u", "allowed_in": "infrared", "gruneisen_parameter": null, "slope_cm-1_per_GPa": null, "kinetic_energy_and_motion": "Bi 95%"}, {"frequency_cm-1": 34, "symmetry": "B1g", "allowed_in": "Raman", "gruneisen_parameter": null, "slope_cm-1_per_GPa": null, "kinetic_energy_and_motion": "Bi 91%; stretches Bi–Bi"}, {"frequency_cm-1": 40, "symmetry": "B3u", "allowed_in": "infrared", "gruneisen_parameter": null, "slope_cm-1_per_GPa": null, "kinetic_energy_and_motion": "Bi 97%"}, {"frequency_cm-1": 51, "symmetry": "B2u", "allowed_in": "infrared", "gruneisen_parameter": 3.0, "slope_cm-1_per_GPa": 3.5, "kinetic_energy_and_motion": "Bi 96%"}, {"frequency_cm-1": 56, "symmetry": "B1g", "allowed_in": "Raman", "gruneisen_parameter": 4.7, "slope_cm-1_per_GPa": 6.2, "kinetic_energy_and_motion": "Bi 98%; stretches Bi–Bi"}, {"frequency_cm-1": 63, "symmetry": "B3g", "allowed_in": "Raman", "gruneisen_parameter": 3.5, "slope_cm-1_per_GPa": 5.2, "kinetic_energy_and_motion": "Bi 99%; stretches Bi–Bi"}, {"frequency_cm-1": 66, "symmetry": "Ag", "allowed_in": "Raman", "gruneisen_parameter": 1.0, "slope_cm-1_per_GPa": 1.5, "kinetic_energy_and_motion": "Bi 99%"}, {"frequency_cm-1": 76, "symmetry": "B3g", "allowed_in": "Raman", "gruneisen_parameter": 1.2, "slope_cm-1_per_GPa": 2.2, "kinetic_energy_and_motion": "Bi 86%; stretches Bi–Bi"}, {"frequency_cm-1": 94, "symmetry": "Ag", "allowed_in": "Raman", "gruneisen_parameter": 1.1, "slope_cm-1_per_GPa": 2.3, "kinetic_energy_and_motion": "Bi 93%; stretches Bi–Bi"}, {"frequency_cm-1": 130, "symmetry": "B2u", "allowed_in": "infrared", "gruneisen_parameter": 1.9, "slope_cm-1_per_GPa": 5.8, "kinetic_energy_and_motion": "Ca 87%; stretches Ca–Bi"}, {"frequency_cm-1": 136, "symmetry": "B1u", "allowed_in": "infrared", "gruneisen_parameter": 2.2, "slope_cm-1_per_GPa": 6.9, "kinetic_energy_and_motion": "Ca 86%; stretches Ca–Bi"}, {"frequency_cm-1": 145, "symmetry": "B3g", "allowed_in": "Raman", "gruneisen_parameter": 2.2, "slope_cm-1_per_GPa": 7.7, "kinetic_energy_and_motion": "Ca 85%; stretches Ca–Bi"}, {"frequency_cm-1": 153, "symmetry": "Ag", "allowed_in": "Raman", "gruneisen_parameter": 1.8, "slope_cm-1_per_GPa": 6.5, "kinetic_energy_and_motion": "Ca 92%; stretches Ca–Bi"}, {"frequency_cm-1": 167, "symmetry": "B1g", "allowed_in": "Raman", "gruneisen_parameter": 1.7, "slope_cm-1_per_GPa": 6.6, "kinetic_energy_and_motion": "Ca 89%; stretches Ca–Bi"}, {"frequency_cm-1": 173, "symmetry": "B3u", "allowed_in": "infrared", "gruneisen_parameter": 1.82, "slope_cm-1_per_GPa": 7.4, "kinetic_energy_and_motion": "Ca 88%; stretches Ca–Bi"}], "bulk_modulus_GPa": 43, "percent_change_of_axes_for_1_percent_of_volume": {"a": 0.31, "b": 0.5, "c": 0.19}}, "ground_state": {"method": "r²SCAN+rVV10", "program": "dft", "energy_above_hull_meV_per_atom": 0, "magnetic_order": "none"}, "notes_on_the_results": {"notes": ["If it's really a metal, free electrons largely hide the infrared lines.", "A separate calculation of its harmonic spectrum, by frozen waves, found no imaginary mode at its own wavevectors.", "The remaining notes are on the crystal's structure and ground state.", "An estimate puts this formula's other structure higher. It rests on a stored DFT result in the DFT code's r²SCAN, shifted by a fit to the scale of the DFT code's r²SCAN+rVV10. Only the shift depends on a structure that a learned potential relaxed."]}, "run_times": {"this_property": ["r²SCAN+rVV10 relaxation in a fixed cell, 8 runs (6 atoms, 512 k-points): from 11 s to 16 s (both of those: 2 steps) on 16 vCPUs (AMD EPYC), summing to 1.9 min.", "r²SCAN+rVV10 finite-difference Γ-point phonons with their ground state, 3 runs (6 atoms, 512 k-points): 1.8 to 3.0 min each on 16 vCPUs (AMD EPYC), summing to 7.0 min.", "Together these used 2.4 vCPU-hours."]}}